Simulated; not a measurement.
{"formula": "Se2S", "space_group": "C2", "property": "phonon spectrum", "method": {"name": "harmonic phonons by finite displacements in r²SCAN+rVV10", "program": "The DFT code for the forces and phonopy 4.13 for the interpolation, with our own scripts for the force constants and sums", "known_error": "In our tests of r²SCAN on insulators without moments, the highest optical frequency at Γ, without any longitudinal shift, was typically 1.3% from the measured one (91 crystals) and the entropy at 298 K 1.2% (62), with nine in ten within about 6 and 4%, but one soft polar mode was 30% too low."}, "notes": ["The force constants are from frozen waves at 14 distinct wavevectors, on a superlattice that is at least 13 Å across.", "The LO–TO splitting is from Born charges and ε∞ found by perturbation theory with r²SCAN.", "The sums over the modes are given whether or not the crystal survives to each temperature, and leave out anharmonicity and thermal expansion.", "An instability between the calculated wavevectors could be missed, as could a weak one to a uniform strain.", "The Debye temperature is that of a Debye spectrum with the same mean frequency, and can lie far from the usual one, which rests on the sound waves.", "Wavevectors q are in the reciprocal axes of the conventional cell.", "The remaining notes are on the crystal's structure and ground state.", "The gap in r²SCAN+rVV10 is typically 20 to 30% too narrow, by our tests."], "caution": "Some of these results are doubtful; see the notes after them.", "values": {"has_imaginary_modes": false, "highest_frequency_cm-1": 347, "optical_frequencies_at_gamma_cm-1": [113, 164, 189, 230, 329, 331], "frequencies_at_zone_boundary_cm-1": {"q = (1/2, 1/2, 1/2)": [40, 52, 84, 105, 138, 171, 217, 316, 334], "q = (1, 0, 0)": [42, 54, 58, 81, 156, 168, 225, 322, 347], "q = (1/2, 1/2, 0)": [43, 50, 65, 79, 150, 183, 228, 328, 339], "q = (1, 0, 1/2)": [44, 62, 88, 90, 148, 169, 219, 319, 324], "q = (0, 0, 1/2)": [63, 67, 84, 103, 144, 174, 222, 312, 338]}, "dispersion_cm-1": {"(ζ, 0, 0)": {"ζ = 0": [0, 0, 0, 114, 164, 197, 230, 329, 331], "ζ = 1/4*": [17, 19, 30, 109, 163, 194, 230, 327, 333], "ζ = 1/2": [31, 37, 52, 95, 160, 185, 228, 325, 339], "ζ = 3/4*": [41, 51, 58, 83, 156, 174, 226, 323, 344], "ζ = 1": [42, 54, 58, 81, 156, 168, 225, 322, 347]}, "(0, ζ, 0)": {"ζ = 0": [0, 0, 0, 113, 168, 189, 230, 329, 331], "ζ = 1/4": [16, 37, 38, 100, 161, 188, 230, 329, 336], "ζ = 1/2": [27, 48, 56, 85, 150, 182, 229, 327, 344], "ζ = 3/4*": [34, 53, 55, 85, 151, 173, 226, 324, 347], "ζ = 1": [42, 54, 58, 81, 156, 168, 225, 322, 347]}, "(0, 0, ζ)": {"ζ = 0": [0, 0, 0, 117, 164, 190, 230, 330, 331], "ζ = 1/8*": [13, 26, 43, 116, 156, 191, 229, 324, 335], "ζ = 1/4*": [33, 46, 75, 112, 141, 188, 227, 317, 338], "ζ = 3/8*": [51, 63, 85, 109, 138, 180, 224, 313, 338], "ζ = 1/2": [63, 67, 84, 103, 144, 174, 222, 312, 338]}}, "density_of_states": {"bin_width_cm-1": 20, "percent_of_modes": [1, 6, 15, 9, 7, 7, 5, 6, 6, 5, 2, 10, 0, 0, 0, 5, 15, 2]}, "mean_frequency_cm-1": 163, "mean_frequency_by_element_cm-1": {"Se": 130, "S": 228}, "debye_temperature_of_the_mean_frequency_K": 312, "widest_gap_cm-1": 81, "branch_groups": [{"branches": 4, "range_cm-1": [0, 118], "kinetic_energy_percent": {"Se": 85, "S": 15}}, {"branches": 2, "range_cm-1": [128, 198], "kinetic_energy_percent": {"Se": 58, "S": 42}}, {"branches": 1, "range_cm-1": [217, 231], "kinetic_energy_percent": {"Se": 92}}, {"branches": 2, "range_cm-1": [312, 347], "kinetic_energy_percent": {"S": 74, "Se": 26}}], "zero_point_energy_meV_per_atom": 30.3, "vibrational_free_energy_meV_per_atom": {"50 K": 29, "100 K": 23, "200 K": -1, "298 K": -36, "600 K": -185, "1000 K": -441}, "vibrational_entropy_J_per_K_mol_atoms": {"50 K": 7.1, "100 K": 16.0, "200 K": 29.3, "298 K": 38.3, "600 K": 55.1, "1000 K": 67.7}, "isochoric_heat_capacity_J_per_K_mol_atoms": {"50 K": 9.7, "100 K": 16.2, "200 K": 21.6, "298 K": 23.3, "600 K": 24.5, "1000 K": 24.8}, "isochoric_specific_heat_at_298_K_J_per_g_K": 0.368, "mean_on_site_force_constant_N_per_m": {"Se": 115, "S": 120}, "rms_displacement_along_one_axis_at_298_K_Å": null, "rms_displacement_along_one_axis_at_0_K_Å": null, "rms_displacement_by_axis_at_298_K_Å": null}, "structure": {"cell": {"a": 7.286, "b": 4.447, "c": 4.825, "beta": 90.69}, "sites": [["Se", "4c", 0.1148, 0, 0.3256], ["S", "2a", 0, 0.3068, 0]], "relaxed_in": "r²SCAN+rVV10", "starting_structure": "a calculated one from the Alexandria database"}, "ground_state": {"method": "r²SCAN+rVV10", "program": "dft", "energy_above_hull_meV_per_atom": 35, "magnetic_order": "none"}, "notes_on_the_results": {"notes": ["No mode is imaginary at the wavevectors that were calculated. Between them the interpolation dips to 15i cm⁻¹ in a few modes, which is probably its own error. Calculated directly at q = (0, 1/4, 0), where it gave 14i, the lowest mode is 16 cm⁻¹.", "The optical frequencies at Γ are without the shift of the longitudinal modes, which takes none above the highest.", "The zone's boundary is listed only where a wave doubles the cell. The softest mode there has 78% of its kinetic energy on Se and 22% on S.", "The displacements are unsettled and may be far off, and the sums at 50 to 200 K are less sure than the rest, since they rest on the longest waves, which the interpolation makes too soft.", "The dispersion's lines are in the reciprocal axes of the conventional cell, and run from Γ up to the wave that doubles the primitive cell. A point with * is interpolated, which is least sure for the lowest branches, and can make a real mode imaginary. At ζ = 0 the longitudinal modes have their shift for that direction. Here the interpolation may well make the lowest modes too soft.", "The remaining notes are on the crystal's structure and ground state.", "The crystal's relaxation began in space group P1 with 3 atoms in the primitive cell, and ended within 0.03 Å of the higher symmetry of space group C2."]}, "run_times": {"this_property": ["r²SCAN+rVV10 single point, 45 runs: from 18 s (3 atoms, 320 k-points) to 70 s (6 atoms, 192 k-points) on 4 vCPUs (Intel Xeon), summing to 28 min.", "r²SCAN+rVV10 single point, 61 runs: from 10 s (12 atoms, 96 k-points) to 40 s (24 atoms, 40 k-points) on 16 vCPUs (Intel Xeon), summing to 18 min.", "r²SCAN DFPT permittivity and Born charges with their ground state (3 atoms, 210 k-points, 480-point k-mesh for the field's response in a reduced basis, 1,440-point k-mesh for the sum of the electric susceptibility): 84 s on 16 vCPUs (AMD EPYC).", "phonopy, phonon spectrum and thermal properties from given force constants (3 atoms): 2 s on 4 vCPUs (AMD EPYC).", "phonopy, phonon density of states from given force constants (3 atoms): 2 s on 4 vCPUs (AMD EPYC).", "phonopy, phonon dispersion from given force constants (3 atoms): 2 s on 4 vCPUs (AMD EPYC).", "Together these used 7.1 vCPU-hours."]}}